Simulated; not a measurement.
{"formula": "Ru2TiGe", "space_group": "Fm-3m", "property": "surface energy and work function", "of": {"face": "(1 1 0)", "termination": "Ru2TiGe, with Ru2TiGe at 2.14 Å beneath it as cut"}, "method": {"name": "r²SCAN on a slab", "program": "dft", "known_error": "In our r²SCAN tests, work functions were 0.2 eV too low on average and up to 0.7 (37 faces of 16 crystals), and five elements' mean surface energies within 21% of measurement; compounds' are untested."}, "notes": ["The surface stress is rough: in our test on one face of a metal, it went from 0.8 to 1.9 N/m with the mesh and the thickness.", "The cut breaks 15.5 Ru–Ge (2.62 Å), 15.5 Ru–Ru (3.02 Å), 15.5 Ru–Ti (2.62 Å) and 15.5 Ti–Ge (3.02 Å) bonds per nm², for the two new faces together.", "The slab is bare and stoichiometric. A learned potential (PET-OMat) chose its cut and starting positions, from which r²SCAN relaxed it. A reconstruction may have been missed, and no other thickness was tried.", "The remaining notes are on the crystal's structure and ground state.", "In an intermetallic compound, boride, carbide or silicide of a transition metal, the gap in r²SCAN can be too wide as well as too narrow."], "values": {"surface_energy_J_per_m2": 2.42, "work_function_eV": 4.36, "tensile_surface_stress_averaged_over_directions_N_per_m": 3.3, "outer_atoms_move_out_from_slab_middle_A": {"Ti": -0.02, "Ge": 0.1, "Ru": -0.11}}, "structure": {"cell": {"a": 6.039}, "sites": [["Ru", "8c", 0.25, 0.25, 0.25], ["Ti", "4a", 0, 0, 0], ["Ge", "4b", 0.5, 0.5, 0.5]], "relaxed_in": "r²SCAN", "starting_structure": "a calculated one from the Materials Cloud three-dimensional crystals database, as copied in the data set Massive Atomic Diversity", "slab": {"atoms": 28, "thickness_A": 14.9, "surface_cell": {"a": 4.27, "b": 6.04, "gamma": 90.0}}}, "ground_state": {"method": "r²SCAN", "program": "dft", "energy_above_hull_meV_per_atom": 0, "magnetic_order": "none"}, "run_times": {"this_property": ["The learned potential PET-OMat, first guess at the structure, which DFT may not use (4 atoms): 14 s on 4 vCPUs (AMD EPYC).", "The learned potential PET-OMat, screening and relaxations of candidate slabs, 3 runs (at most 112 atoms): from 25 s (1 face) to 50 s (8 faces) on 16 vCPUs, summing to 1.7 min.", "r²SCAN relaxation in a fixed cell (28 atoms, 54 k-points, cell with vacuum, 4 steps): 4 s on one H100 GPU.", "r²SCAN relaxation in a fixed cell, 5 runs (cell with vacuum): from 17 s (16 atoms, 81 k-points, 5 steps) to 75 s (32 atoms, 45 k-points, 6 steps) on 16 vCPUs, summing to 3.6 min.", "r²SCAN single point, 6 runs: from 18 s (20 atoms, 169 k-points, cell with vacuum) to 2.3 min (32 atoms, 104 k-points, cell with vacuum) on 16 vCPUs (AMD EPYC), summing to 5.3 min.", "r²SCAN single point, 5 runs: from 28 s (4 atoms, 3,211 k-points) to 65 s (16 atoms, 169 k-points, cell with vacuum) on 4 vCPUs, summing to 3.4 min.", "Together these used 3.1 vCPU-hours and 4 s of an H100.", "These runs were for 6 cuts of its faces together."]}}